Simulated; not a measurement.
{"formula": "MgHg4Te5", "space_group": "P3m1", "property": "phonon spectrum", "method": {"name": "harmonic phonons by finite displacements in r²SCAN+rVV10", "program": "Our DFT code for the forces and phonopy 4.13 for the interpolation, with our own scripts for the force constants and sums", "known_error": "In our tests of r²SCAN, 11 of 136 crystals with a measured structure had an imaginary mode, and in 7 crystals whose lowest mode was at 20i to 73i cm⁻¹, VASP's lay within 9 cm⁻¹ of it."}, "notes": ["The force constants are from frozen waves at 4 distinct wavevectors, on a superlattice that is at least 9 Å across. The softest waves were calculated again with more k-points.", "The electrons are smeared by 0.15 eV, which weakens any anomaly that comes from the Fermi surface.", "The k-points can move a metal's low modes far: in our tests a denser mesh raised one by half in one metal, and made a large imaginary one real in another.", "A negative frequency is an imaginary one.", "Wavevectors q are in the reciprocal axes of the conventional cell.", "The values leave out spin–orbit coupling."], "caution": "Some of these results are doubtful; see the notes after them.", "structure": {"cell": {"a": 4.6, "c": 37.673}, "sites": [["Mg", "1a", 0, 0, 0], ["Mg", "1a", 0, 0, 0.1981], ["Hg", "1a", 0, 0, 0.397], ["Hg", "1a", 0, 0, 0.5982], ["Hg", "1a", 0, 0, 0.7995], ["Hg", "1b", "1/3", "2/3", 0.0978], ["Hg", "1b", "1/3", "2/3", 0.2962], ["Hg", "1b", "1/3", "2/3", 0.4976], ["Hg", "1b", "1/3", "2/3", 0.6989], ["Hg", "1b", "1/3", "2/3", 0.8998], ["Te", "1a", 0, 0, 0.1237], ["Te", "1a", 0, 0, 0.3218], ["Te", "1a", 0, 0, 0.5231], ["Te", "1a", 0, 0, 0.7243], ["Te", "1a", 0, 0, 0.9255], ["Te", "1b", "1/3", "2/3", 0.0225], ["Te", "1b", "1/3", "2/3", 0.2208], ["Te", "1b", "1/3", "2/3", 0.4224], ["Te", "1b", "1/3", "2/3", 0.6237], ["Te", "1b", "1/3", "2/3", 0.8247]], "relaxed_in": "r²SCAN+rVV10", "starting_structure": "a calculated one from the Alexandria database"}, "values": {"has_imaginary_modes": null, "highest_frequency_cm-1": 269, "optical_frequencies_at_gamma_cm-1": [10, 10, 10, 10, 15, 15, 16, 16, 16, 16, 16, 16, 18, 18, 26, 26, 27, 28, 28, 28, 48, 54, 66, 73, 78, 95, 96, 110, 110, 110, 110, 111, 111, 112, 112, 113, 113, 115, 115, 116, 116, 117, 117, 117, 131, 132, 133, 134, 136, 137, 138, 245, 245, 246, 246, 255, 269], "frequencies_at_zone_boundary_cm-1": {"A": [5, 5, 6, 6, 13, 14, 14, 14, 14, 15, 15, 15, 16, 16, 17, 17, 18, 18, 26, 26, 28, 28, 39, 41, 58, 65, 74, 78, 95, 98, 110, 110, 110, 110, 111, 111, 112, 112, 113, 113, 115, 115, 116, 116, 118, 118, 127, 129, 133, 134, 135, 136, 137, 138, 245, 245, 246, 246, 260, 269], "M": [8, 11, 15, 16, 16, 16, 17, 17, 17, 18, 18, 19, 20, 25, 25, 29, 42, 45, 47, 49, 76, 79, 82, 83, 84, 85, 96, 98, 113, 116, 121, 122, 123, 123, 124, 124, 125, 125, 126, 126, 127, 127, 128, 129, 131, 132, 133, 134, 134, 135, 135, 138, 142, 144, 233, 234, 239, 240, 263, 268], "L": [8, 11, 15, 16, 16, 16, 16, 17, 18, 18, 18, 18, 20, 23, 27, 29, 42, 45, 47, 49, 76, 79, 82, 83, 84, 85, 96, 98, 113, 116, 121, 122, 123, 123, 124, 124, 125, 125, 126, 126, 127, 127, 128, 129, 131, 132, 133, 134, 134, 134, 136, 138, 142, 144, 233, 234, 239, 240, 263, 268]}, "dispersion_cm-1": {"(ζ, 0, 0)": {"ζ = 0": [0, 0, 0, 10, 10, 10, 10, 15, 15, 16, 16, 16, 16, 16, 16, 18, 18, 26, 26, 27, 28, 28, 28, 48, 54, 66, 73, 78, 95, 96, 110, 110, 110, 110, 111, 111, 112, 112, 113, 113, 115, 115, 116, 116, 117, 117, 117, 131, 132, 133, 134, 136, 137, 138, 245, 245, 246, 246, 255, 269], "ζ = 1/4*": [5, 9, 12, 13, 14, 16, 17, 17, 17, 18, 19, 24, 26, 33, 35, 36, 36, 39, 42, 46, 55, 60, 65, 71, 75, 79, 79, 83, 100, 101, 116, 117, 118, 118, 118, 120, 120, 121, 122, 122, 123, 123, 123, 124, 124, 125, 125, 128, 129, 130, 131, 135, 137, 140, 242, 243, 243, 248, 255, 259], "ζ = 1/2": [8, 11, 15, 16, 16, 16, 17, 17, 17, 18, 18, 19, 20, 25, 25, 29, 42, 45, 47, 49, 76, 79, 82, 83, 84, 85, 96, 98, 113, 116, 121, 122, 123, 123, 124, 124, 125, 125, 126, 126, 127, 127, 128, 129, 131, 132, 133, 134, 134, 135, 135, 138, 142, 144, 233, 234, 239, 240, 263, 268]}, "(ζ, ζ, 0)": {"ζ = 0": [0, 0, 0, 10, 10, 10, 10, 15, 15, 16, 16, 16, 16, 16, 16, 18, 18, 26, 26, 27, 28, 28, 28, 48, 54, 66, 73, 78, 95, 96, 110, 110, 110, 110, 111, 111, 112, 112, 113, 113, 115, 115, 116, 116, 117, 117, 117, 131, 132, 133, 134, 136, 137, 138, 245, 245, 246, 246, 255, 269], "ζ = 1/3*": [-13, -12, -7, -3, 12, 13, 18, 24, 29, 39, 41, 41, 41, 42, 43, 44, 44, 45, 74, 76, 77, 77, 77, 78, 79, 79, 95, 95, 112, 114, 117, 120, 122, 122, 123, 124, 125, 127, 128, 129, 130, 131, 133, 133, 134, 134, 134, 135, 135, 135, 136, 139, 140, 142, 232, 233, 244, 246, 256, 257], "ζ = 1/2": [8, 11, 15, 16, 16, 16, 17, 17, 17, 18, 18, 19, 20, 25, 25, 29, 42, 45, 47, 49, 76, 79, 82, 83, 84, 85, 96, 98, 113, 116, 121, 122, 123, 123, 124, 124, 125, 125, 126, 126, 127, 127, 128, 129, 131, 132, 133, 134, 134, 135, 135, 138, 142, 144, 233, 234, 239, 240, 263, 268]}, "(0, 0, ζ)": {"ζ = 0": [0, 0, 0, 10, 10, 10, 10, 15, 15, 16, 16, 16, 16, 16, 16, 18, 18, 26, 26, 27, 28, 28, 28, 48, 54, 66, 73, 78, 95, 96, 110, 110, 110, 110, 111, 111, 112, 112, 113, 113, 115, 115, 116, 116, 117, 117, 117, 131, 132, 133, 134, 136, 137, 138, 245, 245, 246, 246, 255, 269], "ζ = 1/4*": [3, 3, 7, 8, 8, 12, 12, 15, 15, 15, 15, 16, 16, 17, 17, 18, 18, 21, 26, 26, 28, 28, 34, 45, 56, 66, 73, 78, 95, 97, 110, 110, 110, 110, 111, 111, 112, 112, 113, 113, 115, 115, 116, 116, 117, 117, 121, 131, 133, 133, 134, 136, 137, 138, 245, 245, 246, 246, 257, 269], "ζ = 1/2": [5, 5, 6, 6, 13, 14, 14, 14, 14, 15, 15, 15, 16, 16, 17, 17, 18, 18, 26, 26, 28, 28, 39, 41, 58, 65, 74, 78, 95, 98, 110, 110, 110, 110, 111, 111, 112, 112, 113, 113, 115, 115, 116, 116, 118, 118, 127, 129, 133, 134, 135, 136, 137, 138, 245, 245, 246, 246, 260, 269]}}, "density_of_states": {"bin_width_cm-1": 20, "percent_of_modes": [13, 14, 6, 8, 6, 9, 32, 1, 0, 0, 0, 3, 6, 1], "percent_imaginary": 0.9}, "mean_frequency_cm-1": null, "zero_point_energy_meV_per_atom": null, "vibrational_entropy_J_per_K_mol_atoms": null, "isochoric_heat_capacity_J_per_K_mol_atoms": null}, "ground_state": {"method": "r²SCAN+rVV10", "program": "our DFT code", "energy_above_hull_meV_per_atom": 11, "magnetic_order": "none"}, "notes_on_the_results": {"notes": ["It isn't settled whether any mode is imaginary. Although no mode is imaginary at the wavevectors that were calculated, the interpolation makes 0.9% of the modes between them imaginary, down to 13i cm⁻¹. Calculated directly at q = (1/3, 1/3, 1/3), where it gave 13i, the lowest mode is 14 cm⁻¹. The interpolation dips at q = (1/8, 1/8, 0) too, where there is no direct result.", "The zone's boundary is listed only where a wave doubles the cell. The softest mode there has 61% of its kinetic energy on Hg and 39% on Te, and moves the atoms mostly perpendicular to c.", "The sums over the modes don't count as values, since they need every mode to be real, which is in doubt. With every imaginary mode, which is 0.9% of all, taken as a real one of the same size, the sums over the zone give a mean frequency of 98 cm⁻¹, a zero-point energy of 18.2 meV per atom, and at 298 K an entropy of 52.3 and a heat capacity of 24.3 J/(K·mol of atoms). The lowest gap in the spectrum runs from 144 to 231 cm⁻¹.", "It's calculated as a metal, without LO–TO splitting, so if the real crystal has a gap, the top of each band of modes may be too low.", "The dispersion's lines are in the reciprocal axes of the conventional cell, and run from Γ up to the wave that doubles the primitive cell. A point with * is interpolated, which is least sure for the lowest branches, and can make a real mode imaginary. On a superlattice under 10 Å across, a low mode with * can be off by half or more, as one was in our test of HfVGe. Here the interpolation may well make the lowest modes too soft.", "The remaining notes are on the crystal's structure and ground state.", "The ground state's bands, in r²SCAN+rVV10, touch or overlap only slightly, and that functional can close a real gap."]}, "run_times": {"this_property": ["Our DFT code, r²SCAN+rVV10 single point, 203 runs: from 25 s (20 atoms, 75 k-points) to 5.9 min (40 atoms, 144 k-points) on 16 vCPUs, summing to 8.7 h.", "phonopy, phonon spectrum and thermal properties from given force constants (20 atoms): 2 s on 4 vCPUs (AMD EPYC).", "phonopy, phonon density of states from given force constants (20 atoms): 2 s on 4 vCPUs (AMD EPYC).", "phonopy, phonon dispersion from given force constants (20 atoms): 1 s on 4 vCPUs (AMD EPYC).", "Together these used 139 vCPU-hours."]}}